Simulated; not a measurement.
{"formula": "InBr3", "space_group": "C2/m", "property": "relaxed structure and ground state", "method": {"name": "vdW-DF3-opt2", "program": "VASP 6.6.1", "in_general": "The crystal is relaxed with density functional theory in VASP, a plane-wave PAW code, using vdW-DF3-opt2, a nonlocal van der Waals functional, with spin. DFT starts from a learned potential's guess (PET-MAD or PET-OMat) where that lies near the starting structure, and from the starting structure too where the guess goes far. A few collinear magnetic orders are tried wherever a moment survives, and the relaxation keeps the starting symmetry unless such an order lowers it. All this is at 0 K, for perfectly ordered crystals, without zero-point energy, spin–orbit coupling or a Hubbard U. VASP gives the energies, forces and stresses, and our own optimiser moves the atoms and the cell, with the stress corrected for the finite cutoff."}, "values": {"volume_Å3_per_atom": 30.87, "density_g_per_cm3": 4.77, "formation_energy_eV_per_atom": -0.816, "band_gap_eV": 2.19, "least_direct_gap_eV": 2.28, "magnetic_order": "none"}, "structure": {"cell": {"a": 6.741, "b": 11.67, "c": 6.65, "beta": 109.26}, "sites": [["In", "4g", 0, 0.1666, 0], ["Br", "4i", 0.2356, 0, 0.2514], ["Br", "8j", 0.2477, 0.1716, 0.7522]], "relaxed_in": "vdW-DF3-opt2", "starting_structure": "a measured one from the Crystallography Open Database", "before_relaxation": {"space_group": "C2/m", "cell": {"a": 6.646, "b": 11.641, "c": 6.633, "beta": 108.99}, "sites": [["In", "4g", 0, 0.1666, 0], ["Br", "4i", 0.2309, 0, 0.2462], ["Br", "8j", 0.2466, 0.1746, 0.7579]]}}, "measured": ["Measured at an unlisted temperature: a = 6.646 Å, b = 11.641 Å, c = 6.633 Å and β = 108.99° (Staffel and Meyer, Zeitschrift für anorganische und allgemeine Chemie 563, 27, 1988; COD 1539511). The relaxed volume is 1.8% larger. In the measured cell, the relaxed fractional coordinates put every atom within 0.06 Å of its measured place."], "notes_on_the_results": {"notes": ["Relaxed InBr₃: space group C2/m, 8 atoms in the primitive cell, 30.87 Å³ per atom, 4.77 g/cm³", "Neighbours: In has 6 Br at 2.71 Å [InBr₆ octahedron]. Br1 has 2 In at 2.71 Å (92° apart). Br2 has 2 In at 2.71 Å (92° apart). The shortest In–In distance is 3.89 Å.", "The strongest bonds, judged by their lengths, form layers, and the shortest contact between those is Br–Br at 3.83 Å.", "Formation energy: −0.816 eV per atom, from tetragonal In (space group I4/mmm) and solid Br₂ (space group Cmce).", "Magnetism: no moments survive from a start with parallel spins.", "Band gap (vdW-DF3-opt2): 2.19 eV, indirect, from the zone-boundary point k = (0, 1, 0) to Γ. The least direct gap is 2.28 eV, at Γ. Here k is in the reciprocal axes of the conventional cell."]}, "run_times": {"this_calculation": ["VASP, vdW-DF3-opt2 single point (8 atoms, 3×3×3 k-mesh, spin-polarised, light settings): 37 s on 16 vCPUs (AMD EPYC).", "The learned potential PET-OMat, finite-difference Hessian to precondition DFT's relaxation, 2 runs (8 atoms): 8 to 13 s each on 4 vCPUs (AMD EPYC).", "VASP, vdW-DF3-opt2 relaxation, 2 runs (8 atoms): 81 s (100 k-points, 3 steps) and 1.9 min (3×3×3 k-mesh, 5 steps) on 16 vCPUs (AMD EPYC).", "VASP, vdW-DF3-opt2 single point with band energies (8 atoms, 36 k-points, bands at 108 k-points): 66 s on 16 vCPUs (AMD EPYC).", "Together these used 80 vCPU-minutes."]}}